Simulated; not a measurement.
{"formula": "Cs2Ba3(P2O7)2", "space_group": "P2_12_12_1", "property": "relaxed structure and ground state", "method": {"name": "HSEsol", "program": "dft", "in_general": "The crystal is relaxed with density functional theory in a plane-wave PAW code, using HSEsol, a hybrid of PBEsol with a quarter of exact exchange at short range, with spin. DFT starts from a learned potential's guess (PET-MAD or PET-OMat) where that lies near the starting structure, and from the starting structure too where the guess goes far. A few collinear magnetic orders are tried wherever a moment survives, and the relaxation keeps the starting symmetry unless such an order lowers it. All this is at 0 K, for perfectly ordered crystals, without zero-point energy, spin–orbit coupling, a Hubbard U or long-range dispersion forces. Here r²SCAN relaxes each crystal first and searches its magnetic orders. HSEsol then relaxes it again on a coarser k-mesh, and its energy is corrected to the usual mesh by the change that r²SCAN shows between the two. In HSE06, where we tested it, that leaves an error of about 2 meV per atom in an insulator, and up to 20 in a metal. Where both functionals give a crystal no moments and a gap of over 0.15 eV, and r²SCAN shows that the coarser mesh displaces its structure, that is corrected in the same way.", "caveats": ["HSEsol keeps HSE06's screening length, which HSE06's authors chose partly by its agreement with 13 solids' measured band gaps, and this crystal may have been among them."]}, "structure": {"cell": {"a": 8.923, "b": 9.594, "c": 18.604}, "sites": [["Cs", "4a", 0.084, 0.1967, 0.1258], ["Cs", "4a", 0.2267, 0.6651, 0.8269], ["Ba", "4a", 0.0643, 0.0331, 0.5075], ["Ba", "4a", 0.0852, 0.1484, 0.8856], ["Ba", "4a", 0.2516, 0.668, 0.1629], ["P", "4a", 0.0197, 0.8723, 0.0113], ["P", "4a", 0.1077, 0.956, 0.7143], ["P", "4a", 0.118, 0.9553, 0.2954], ["P", "4a", 0.216, 0.5877, 0.4933], ["O", "4a", 0.001, 0.4833, 0.7244], ["O", "4a", 0.0328, 0.3056, 0.5581], ["O", "4a", 0.0395, 0.4863, 0.2285], ["O", "4a", 0.048, 0.7643, 0.0687], ["O", "4a", 0.0897, 0.8136, 0.6815], ["O", "4a", 0.1142, 0.0725, 0.6594], ["O", "4a", 0.1159, 0.7126, 0.5046], ["O", "4a", 0.1181, 0.4636, 0.4572], ["O", "4a", 0.1484, 0.9924, 0.3734], ["O", "4a", 0.1446, 0.9767, 0.0008], ["O", "4a", 0.1644, 0.3911, 0.9366], ["O", "4a", 0.1754, 0.8093, 0.28], ["O", "4a", 0.2186, 0.4686, 0.0624], ["O", "4a", 0.2253, 0.0583, 0.2493]], "relaxed_in": "HSEsol", "starting_structure": "a measured one from the Crystallography Open Database", "before_relaxation": {"space_group": "P2_12_12_1", "cell": {"a": 9.017, "b": 9.606, "c": 18.689}, "sites": [["Cs", "4a", 0.0827, 0.1917, 0.1283], ["Cs", "4a", 0.2325, 0.6683, 0.8304], ["Ba", "4a", 0.0671, 0.0263, 0.5092], ["Ba", "4a", 0.0837, 0.147, 0.8845], ["Ba", "4a", 0.2485, 0.6662, 0.163], ["P", "4a", 0.0193, 0.8733, 0.0101], ["P", "4a", 0.1033, 0.9589, 0.7141], ["P", "4a", 0.1192, 0.9559, 0.2944], ["P", "4a", 0.2122, 0.5924, 0.4945], ["O", "4a", 0.0076, 0.4829, 0.7265], ["O", "4a", 0.0327, 0.3072, 0.5587], ["O", "4a", 0.0329, 0.4915, 0.2318], ["O", "4a", 0.0467, 0.7639, 0.0676], ["O", "4a", 0.0872, 0.817, 0.68], ["O", "4a", 0.1141, 0.0754, 0.6603], ["O", "4a", 0.1149, 0.7193, 0.5041], ["O", "4a", 0.1158, 0.4661, 0.4591], ["O", "4a", 0.1437, 0.9924, 0.3729], ["O", "4a", 0.1456, 0.9754, 0.0007], ["O", "4a", 0.1679, 0.3882, 0.9384], ["O", "4a", 0.1747, 0.8087, 0.2803], ["O", "4a", 0.225, 0.4612, 0.0643], ["O", "4a", 0.2344, 0.0559, 0.2519]]}}, "values": {"volume_Å3_per_atom": 17.31, "density_g_per_cm3": 4.28, "formation_energy_eV_per_atom": -2.814, "band_gap_eV": 6.62, "least_direct_gap_eV": 6.62, "magnetic_order": "none"}, "measured": ["The calculation began from the structure of COD 7037898 (Li et al., Dalton Transactions, 2016, doi:10.1039/c5dt05026j)."], "notes_on_the_results": {"notes": ["Relaxed Cs₂Ba₃(P₂O₇)₂: space group P2_12_12_1, 92 atoms in the primitive cell, 17.31 Å³ per atom, 4.28 g/cm³", "Neighbours: Cs1 has 11 O at 2.94 to 3.61 Å and 4 P at 3.40 to 3.68 Å [1 more O at 3.78 Å]. Cs2 has 10 O at 3.05 to 3.58 Å [1 more O at 3.79 Å]. Ba1 has 8 O at 2.60 to 3.11 Å. Ba2 has 7 O at 2.55 to 2.93 Å [3 more O at 3.59 to 3.64 Å]. Ba3 has 7 O at 2.66 to 2.88 Å [distorted BaO₇ pentagonal bipyramid]. P1, P2 and P4 have 4 O at 1.50 to 1.63 Å. P3 has 4 O (1 at 1.50, 2 at 1.52 and 1 at 1.62 Å) and 1 Cs at 3.40 Å. O1, O2, O4, O6, O10 and O11 have 1 P at 1.51 to 1.52 Å, 2 Ba at 2.60 to 2.88 Å and 1 Cs at 3.18 to 3.53 Å. O3 has 1 P at 1.50 Å, 1 Ba at 2.85 Å and 3 Cs (1 at 3.13, 1 at 3.40 and 1 at 3.55 Å). O5 has 1 P at 1.50 Å, 1 Ba at 2.55 Å and 2 Cs at 3.09 and 3.29 Å. O7 has 1 P at 1.51 Å, 2 Ba at 2.79 and 3.11 Å and 2 Cs at 3.02 and 3.61 Å. O8 and O14 have 2 P at 1.62 to 1.63 Å (131 to 134° apart) and 2 Cs at 2.94 to 3.26 Å. O9 has 1 P at 1.52 Å, 2 Ba at 2.64 and 2.74 Å and 2 Cs at 3.51 and 3.58 Å. O12 and O13 have 1 P at 1.51 to 1.52 Å, 2 Ba at 2.66 to 2.93 Å and 1 Cs at 3.10 Å. The shortest Ba–P distance is 3.29 Å.", "Formation energy: −2.814 eV per atom, from bcc Cs (space group Im-3m), bcc Ba (space group Im-3m), black P (space group Cmce; measured enthalpies usually start from red P or else from white P, which lies higher) and O₂ molecules.", "Magnetism: no moments.", "r²SCAN had relaxed the crystal to 17.77 Å³ per atom.", "Band gap (HSEsol): 6.62 eV, direct, at Γ. On this structure r²SCAN's gap is 5.67 eV, and direct."]}, "run_times": {"this_calculation": ["The learned potential PET-MAD, first guess at the structure, which DFT may not use (92 atoms): 31 s on 4 vCPUs (AMD EPYC).", "r²SCAN single point, 4 runs (92 atoms): from 13 s (4 k-points) to 91 s (24 k-points) on 16 vCPUs, summing to 3.9 min.", "r²SCAN relaxation (92 atoms, 8 k-points, 6 steps): 53 s on 16 vCPUs (AMD EPYC).", "HSEsol relaxation (92 atoms, 4 k-points, 11 steps): 1.9 h on 32 vCPUs (Intel Xeon).", "r²SCAN single point with band energies, 2 runs (92 atoms, 8 k-points): 41 s (bands at 4 k-points) and 2.0 min (bands at 28 k-points) on 16 vCPUs (Intel Xeon).", "HSEsol single point (92 atoms, 4 k-points): 12 min on 32 vCPUs (Intel Xeon).", "Together these used 69 vCPU-hours."]}}